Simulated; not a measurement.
{"formula": "Ba8RhAgAu2", "space_group": "P2/m", "property": "Mössbauer parameters", "of": {"nucleus": "197Au"}, "method": {"name": "r²SCAN", "program": "dft", "known_error": "Those of linear gold(I) were 11 to 38% too small, and those of square-planar gold(III) up to 1.9 mm/s off, most of all where the measured one is near zero."}, "notes": ["Spin–orbit coupling is left out, which can move the gradients at and beside Au. In our tests it moved some heavy elements' by next to nothing, and Bi's in Bi₂Se₃ by over half.", "The line was fitted to shifts from −1.47 to +2.45 mm/s, so one outside that range may be further off."], "structure": {"cell": {"a": 7.655, "b": 9.627, "c": 7.755, "beta": 90.29}, "sites": [["Ba", "2m", 0.2716, 0, 0.703], ["Ba", "2n", 0.2922, 0.5, 0.6817], ["Ba", "4o", 0.2078, 0.2307, 0.1838], ["Rh", "1a", 0, 0, 0], ["Ag", "1b", 0, 0.5, 0], ["Au", "2l", 0.5, 0.2442, 0.5]], "relaxed_in": "r²SCAN", "starting_structure": "a calculated one from the Alexandria database"}, "values": {"sites": {"Au": {"isomer_shift_mm_per_s": null, "quadrupole_splitting_mm_per_s": 0.68, "Vzz_1e21_V_per_m2": 6.32, "asymmetry": 0.31, "Vzz_axis": "along b"}}}, "ground_state": {"method": "r²SCAN", "program": "dft", "energy_above_hull_meV_per_atom": 12, "magnetic_order": "none"}, "notes_on_the_results": {"notes": ["The parameters are for atoms at rest. Velocities are for the γ ray of 77.3 keV. The splitting has the sign of eQVzz, for the ground level's tabulated quadrupole moment Q of +547 mb (Stone, IAEA, INDC(NDS)-0833, 2021).", "At Au the isomer shift comes out as +8.59 mm/s.", "By Löwdin's projections in the DFT code, Au's d orbitals hold 9.70 electrons, and dxy + dx²−y² − (dxz + dyz)/2 − dz² is 0.00, with z along the axis of Vzz. These counts move charge from anions to cations, so they compare only between sites with like neighbours, and to about 0.03 electron. A positive imbalance makes Vzz more positive, but uneven p orbitals, which aren't counted, often outweigh it.", "The isomer shift is against a source in Pt, from the density at the nucleus by a straight line that is fitted to the measured shifts of 12 sites. It misses those by nearly a fifth of their range, so the shift isn't given as a value."]}, "run_times": {"this_property": ["r²SCAN single point with electric field gradients (12 atoms, 320 k-points): 3.8 min on 4 vCPUs (Intel Xeon).", "r²SCAN single point with electric field gradients on a coarser k-mesh as a check (12 atoms, 160 k-points): 1.9 min on 4 vCPUs (Intel Xeon).", "r²SCAN single point (12 atoms, 160 k-points): 32 s on 16 vCPUs (AMD EPYC).", "Together these used 32 vCPU-minutes."]}}